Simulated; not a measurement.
{"formula": "CrCo2Pt3", "space_group": "Cmmm", "property": "relaxed structure and formation energy", "method": {"name": "r²SCAN", "program": "our DFT code", "known_error": "On magnetic metals in our tests, it missed measured formation enthalpies by 0.08 eV per atom and volumes by 2% on average. Its competing phases and elements may have used any of our builds. Put on one zero, their energies agreed within 0.13 meV per atom in nine of ten, but about one magnetic run in fifty ended in another state."}, "notes": ["A learned potential took the relaxation's first steps, and DFT finished it. No distortion of lower symmetry was looked for, except any that an order of spins or orbitals brings, so the crystal may be unstable against one.", "The values with spin–orbit coupling rest on a further run, with no atom moved and the spins started along c. All the others leave it out. In our tests on six compounds, our DFT code and VASP differed by 0.01 eV per atom on average in the coupling's effect on the formation energy.", "The hull is built from a list of measured and predicted phases of these elements, in the same method. Most of those were relaxed by a learned potential and then loosely by DFT, which in a few left the potential's cell as it was.", "In our tests the cohesive energies of 22 transition metals missed by 0.4 eV per atom on average, and a compound carries its elements' errors in proportion.", "The states at the Fermi level are averaged over about 0.1 eV.", "A label such as Co1 counts that element's sites, in the structure's order.", "The formation energy is relative to antiferromagnetic bcc Cr, ferromagnetic fcc Co (lower in r²SCAN than its usual form) and fcc Pt.", "Our list of phases has no other structure of this formula, so none was compared.", "r²SCAN puts the magnetic metals Cr, Fe and Co too low in energy beside many of their compounds, so one that has been made can seem unstable, most of all where that element is among its competing phases. In our tests, the formation energies of CoSb, Co₂P, Zr₂Co, HfCo₂, FeGe, FeSi and Cr₃Si lay about 0.1 to 0.2 eV per atom above measured ones, but those of Pt's alloys with Cr or Fe (CrPt₃, FePt, FePt₃ and Fe₃Pt) lay about as far below.", "A non-collinear magnetic order, of which none was calculated, may be lower.", "r²SCAN can give a metal moments that are too large, or that the real one lacks, and can choose the wrong order."], "caution": "Some of these results are doubtful; see the notes after them.", "structure": {"cell": {"a": 3.861, "b": 11.527, "c": 7.439}, "sites": [["Cr", "4i", 0, 0.3349, 0], ["Co", "2a", 0, 0, 0], ["Co", "2d", 0, 0, 0.5], ["Co", "4j", 0, 0.3316, 0.5], ["Pt", "4l", 0, 0.5, 0.2548], ["Pt", "8n", 0, 0.1659, 0.2529]], "relaxed_in": "r²SCAN", "before_relaxation": {"source": "a calculated one from the Alexandria database", "space_group": "Cmmm", "cell": {"a": 3.83, "b": 11.482, "c": 7.491}, "sites": [["Cr", "4i", 0, 0.3403, 0], ["Co", "2a", 0, 0, 0], ["Co", "2d", 0, 0, 0.5], ["Co", "4j", 0, 0.3308, 0.5], ["Pt", "4l", 0, 0.5, 0.2535], ["Pt", "8n", 0, 0.1668, 0.2486]]}}, "values": {"formation_energy_eV_per_atom": -0.224, "energy_above_hull_meV_per_atom": 44, "cohesive_energy_eV_per_atom": 5.22, "band_gap_eV": 0.0, "states_at_fermi_level_per_eV_per_atom": 0.54, "unenhanced_sommerfeld_coefficient_mJ_per_K2_per_mol_of_atoms": 1.27, "density_g_per_cm3": 15.15, "volume_Å3_per_atom": 13.8, "magnetic_order": "ferrimagnetic", "kind_of_order_is_decided_in_this_method": true, "net_moment_μB_per_formula_unit": 4.67, "formation_energy_with_spin_orbit_eV_per_atom": -0.212, "band_gap_with_spin_orbit_eV": 0.0, "states_at_fermi_level_with_spin_orbit_per_eV_per_atom": 0.58, "dimensions_of_bonding": 3, "is_polar": false, "nearest_neighbours_Å": {"Co–Pt": 2.65, "Cr–Pt": 2.69}, "neighbours": {"Cr": "8 Pt (2 at 2.69, 4 at 2.70 and 2 at 2.71 Å), 2 Co at 2.71 Å and 2 Cr at 2.75 Å [cuboctahedron]", "Co1": "8 Pt (4 at 2.68 and 4 at 2.71 Å) and 4 Cr at 2.71 Å [cuboctahedron]", "Co2": "8 Pt (4 at 2.65 and 4 at 2.66 Å) and 4 Co at 2.74 Å [cuboctahedron]", "Co3": "8 Pt (2 at 2.65, 2 at 2.66 and 4 at 2.67 Å) and 4 Co (2 at 2.70 and 2 at 2.74 Å) [cuboctahedron]", "Pt1": "6 Co (4 at 2.66 and 2 at 2.71 Å), 2 Cr at 2.69 Å and 4 Pt at 2.72 Å [cuboctahedron]", "Pt2": "5 Co (2 at 2.65, 2 at 2.67 and 1 at 2.68 Å), 3 Cr (2 at 2.70 and 1 at 2.71 Å) and 4 Pt (2 at 2.72 and 2 at 2.74 Å) [cuboctahedron]"}, "lowest_mixture_of_other_formulas": [{"formula": "CrPt2", "space_group": "I4/mmm", "share_of_atoms": 0.5, "formation_energy_eV_per_atom": -0.413, "structure_is_from": "our own calculations"}, {"formula": "Co3Pt", "space_group": "P6_3/mmc", "share_of_atoms": 0.4, "formation_energy_eV_per_atom": -0.117, "structure_is_from": "the Materials Project"}, {"formula": "CoPt2", "space_group": "I4/mmm", "share_of_atoms": 0.1, "formation_energy_eV_per_atom": -0.152, "structure_is_from": "Alexandria"}], "energy_above_that_mixture_meV_per_atom": 44}, "notes_on_the_results": {"notes": ["In its magnetic order, a distortion shifts atoms by up to 0.02 Å, which is averaged out in the structure that is given."]}, "run_times": {"relaxation_and_ground_state": ["The learned potential PET-OMat, first guess at the structure, which DFT may not use (12 atoms): 6 s on 4 vCPUs (AMD EPYC).", "Our DFT code, r²SCAN single point, 2 runs (12 atoms): 25 s (300 k-points, light settings) and 40 s (60 k-points, spin-polarised) on 4 vCPUs (Intel Xeon).", "Our DFT code, r²SCAN single point, 47 runs (spin-polarised): from 15 s (12 atoms, 300 k-points, light settings) to 5.3 min (24 atoms, 150 k-points, light settings) on 16 vCPUs, summing to 51 min.", "Our DFT code, r²SCAN relaxation, 7 runs (spin-polarised): from 36 s (12 atoms, 240 k-points, 5 steps) to 3.4 min (24 atoms, 120 k-points, 8 steps) on 16 vCPUs (Intel Xeon), summing to 10 min.", "Our DFT code, r²SCAN single point with band energies (12 atoms, 540 k-points, bands at 204 k-points, spin-polarised): 1.9 min on 16 vCPUs (Intel Xeon).", "Our DFT code, r²SCAN single point with density of states (12 atoms, 108 k-points, 864-point k-mesh for the density of states, spin-polarised): 57 s on 16 vCPUs (Intel Xeon).", "Our DFT code, r²SCAN+SOC single point with density of states (12 atoms, 108 k-points, 864-point k-mesh for the density of states): 3.5 min on 16 vCPUs (Intel Xeon).", "Together these used 18 vCPU-hours."]}}